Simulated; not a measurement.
{"formula": "YAu3Ga2", "space_group": "C2/m", "property": "plasma frequency and Fermi velocity", "method": {"name": "r²SCAN", "program": "The DFT code and BoltzTraP2 26.3.1", "known_error": "In our tests on 28 metals, its plasma frequencies missed the measured ones by 13% in the median and were mostly too high, most of all in the magnets Fe and FeSn, at 1.7 and 2.6 times the measured."}, "notes": ["BoltzTraP2 interpolated the bands from 5441 irreducible k-points. The sums over the Fermi surface are at 300 K, without spin–orbit coupling. The plasma frequency is Drude's, unscreened. All electrons are taken to have one mean free path λ, which isn't calculated. Correlations that make electrons heavier are left out."], "structure": {"cell": {"a": 15.932, "b": 4.449, "c": 6.667, "beta": 106.1}, "sites": [["Y", "4i", 0.121, 0, 0.1766], ["Au", "4i", 0.0655, 0, 0.6991], ["Au", "4i", 0.3108, 0, 0.0533], ["Au", "4i", 0.3596, 0, 0.4982], ["Ga", "4i", 0.2276, 0, 0.6671], ["Ga", "4i", 0.4895, 0, 0.1946]], "relaxed_in": "r²SCAN", "starting_structure": "a calculated one from the Alexandria database"}, "values": {"plasma_frequency_eV": 4.28, "rms_fermi_velocity_1e5_m_per_s": 6.66, "resistivity_times_mean_free_path_1e-16_ohm_m2": 19.0, "lowest_plasma_frequency_eV": 3.22, "highest_plasma_frequency_eV": 5.15, "resistivity_times_mean_free_path_along_best_axis_1e-16_ohm_m2": 13.5, "resistivity_times_mean_free_path_along_worst_axis_1e-16_ohm_m2": 30.3}, "ground_state": {"method": "r²SCAN", "program": "dft", "energy_above_hull_meV_per_atom": 7, "magnetic_order": "none"}, "notes_on_the_results": {"notes": ["The plasma frequency is 5.15 eV along b, 4.26 at 4° from [10−1] and 3.22 at 24° from the normal to the ab plane, with a root mean square of 4.28. On their own k-mesh, these sums have 0.30 states per eV and atom at the Fermi level.", "The resistivity times λ is 13.5 × 10⁻¹⁶ Ω m² along b, 19.6 at 9° from [10−1] and 30.3 at 29° from the normal to the ab plane, with a harmonic mean of 19.0."]}, "run_times": {"this_property": ["r²SCAN single point with band energies, 15 runs (12 atoms, 200 k-points): from 16 s (bands at 104 k-points) to 41 s (bands at 1,046 k-points) on 16 vCPUs (AMD EPYC), summing to 7.7 min.", "BoltzTraP2, band interpolation and Boltzmann transport, 4 runs (12 atoms, 7 bands): from 4 s (104 irreducible k-points) to 23 s (2,093 irreducible k-points) on 4 vCPUs (AMD EPYC), summing to 40 s.", "BoltzTraP2, band interpolation and Boltzmann transport (12 atoms, 7 bands, 5,441 irreducible k-points): 72 s on 32 vCPUs (Intel Xeon).", "Together these used 2.7 vCPU-hours."]}}